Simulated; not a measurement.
{"formula": "Mn3Fe2", "space_group": "R-3m", "property": "electric field gradients and quadrupole couplings", "method": {"name": "r²SCAN", "program": "dft", "known_error": "In our tests on 74 crystals, none a known magnet or with a U, 83 quadrupole couplings lay typically 10% from the measured ones, but small ones can be far off, and in four salts with nearly degenerate d orbitals Fe's Mössbauer splittings were mostly 1.6 to 3 times too large."}, "notes": ["The gradients are for atoms at rest. Vzz is the tensor's principal value of largest size. A coupling is the size of eQVzz/h, for the isotope's tabulated quadrupole moment Q (Stone, IAEA, INDC(NDS)-0833, 2021). A site's number counts its element's sites in the structure's order.", "The gradients are those of the magnetic state, whose order, uneven filling of the orbitals or slight distortion can give a site a gradient or an asymmetry that the structure's symmetry forbids. Where it makes a site's atoms differ, the largest is given. An NQR line leaves out the hyperfine field of that order, which would split it.", "The remaining notes are on the crystal's structure and ground state.", "r²SCAN puts the magnetic metals Cr, Fe and Co too low in energy beside many of their compounds, so one that has been made can seem unstable, most of all where that element is among its competing phases.", "r²SCAN can give a metal moments that are too large, or that the real one lacks, and can choose the wrong order.", "r²SCAN's large moments on Mn made several metals' volumes over 5% too large in our tests."], "caution": "Some of these results are doubtful; see the notes after them.", "values": {"sites": {"Mn1": {"Vzz_1e21_V_per_m2": -0.66, "asymmetry": 0.0, "Vzz_axis": "along c", "isotope": "55Mn", "quadrupole_coupling_size_MHz": 5.24, "highest_NQR_line_MHz": 1.57}, "Mn2": {"Vzz_1e21_V_per_m2": 0.6, "asymmetry": 0.0, "Vzz_axis": "along c", "isotope": "55Mn", "quadrupole_coupling_size_MHz": 4.75, "highest_NQR_line_MHz": 1.43}, "Fe": {"Vzz_1e21_V_per_m2": 0.23, "asymmetry": 0.0}}}, "structure": {"cell": {"a": 2.695, "c": 32.23}, "sites": [["Mn", "3a", 0, 0, 0], ["Mn", "6c", 0, 0, 0.1997], ["Fe", "6c", 0, 0, 0.401]], "relaxed_in": "r²SCAN", "starting_structure": "a calculated one from the Alexandria database"}, "ground_state": {"method": "r²SCAN", "program": "dft", "energy_above_hull_meV_per_atom": 157, "magnetic_order": "antiferromagnetic", "kind_of_order_is_decided_in_this_method": false}, "notes_on_the_results": {"notes": ["By Löwdin's projections, Mn1's d orbitals hold 5.76 electrons, and dxy + dx²−y² − (dxz + dyz)/2 − dz² is +0.01, with z along the axis of Vzz; Mn2's d orbitals hold 5.73 electrons, and dxy + dx²−y² − (dxz + dyz)/2 − dz² is +0.06, with z along the axis of Vzz. These counts move charge from anions to cations, so they compare only between sites with like neighbours, and to about 0.03 electron. A positive imbalance makes Vzz more positive, but uneven p orbitals, which aren't counted, often outweigh it.", "At Fe, a coarser mesh of k-points may change the gradient by up to a quarter, or by 0.04 × 10²¹ V/m² where it is small.", "The remaining notes are on the crystal's structure and ground state.", "Another structure of this formula, one built by analogy with a form of Re₃Fe₂, in space group P4_132, lies 51 meV per atom below the crystal.", "The magnetic order is undecided, since the lowest states are too close to rank with confidence."]}, "run_times": {"this_property": ["r²SCAN single point with electric field gradients, 2 runs (10 atoms, spin-polarised): 47 s (1,444 k-points) and 83 s (3,267 k-points) on 16 vCPUs (AMD EPYC).", "r²SCAN single point (10 atoms, 784 k-points, spin-polarised): 16 s on 16 vCPUs (AMD EPYC).", "Together these used 39 vCPU-minutes."]}}